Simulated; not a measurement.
{"material": "amorphous SiO₂", "defect": "V in place of Si", "method": "These results are calculated by density functional theory, in the hybrid HSE06 unless a key names another functional. The film is modelled by 6 periodic cells, with no surface, which were chosen from 12 for a low energy, a wide gap and few dangling bonds. First the learned potential PET-MAD-S 1.6 quenched them from the melt at about 80 K/ps, with springs to keep hot anions from pairing. r²SCAN then aged each by keeping whichever of over 100 local disturbances lowered it, and r²SCAN+rVV10 relaxed it to zero stress. Plain r²SCAN then relaxed its atoms once more. Each site is a random Si atom of a cell. The film only relaxes about the defect, and isn't melted or annealed with it, so an impurity that was there during growth may be bonded otherwise. Our plane-wave PAW DFT code relaxed each charge at fixed volume and spin, first in r²SCAN (500 eV) from distorted starts and from the neighbouring charges' structures, and then in HSE06 (450 eV) from the best of those, at the k-point (¼, ¼, ¼), with Γ too for the band edges. Spin–orbit coupling and zero-point motion are left out. Charged cells have Kumagai and Oba's correction, and vertical levels that of Gake et al., both in our own code, with the film's dielectric constants from perturbation theory in r²SCAN, at Γ in one to three of its cells.", "known_error": "In our tests, mostly on vacancies, H and main-group guests in oxides and nitrides, a site's thermodynamic level in HSE06 moved by 0.05 eV in VASP at the same structures (root mean square), by 0.2 in a cell four times as large, and by 0.2 with 60% more starts, which moved a mean of six sites by 0.1. Most hardly moved, and a few by 1 eV or more. Those starts moved HSE06's vertical levels by 0.4 eV, and formation energies in both HSE06 and r²SCAN by 0.2, apart from two sites in Si₃N₄. Where we compared them, HSE06's gaps of such cells lay from about 1.5 eV under measured ones (SiO₂ and AlN) to about 1 over (Nb₂O₅), so whether a level near an edge is in a real film's gap isn't settled.", "check_against_measurements": "In HSE06, eleven vertical levels in amorphous oxides were 0.9 eV from measured absorption, photoemission and detrapping energies (root mean square), which misses our bar of 0.6, though an absorption also has the attraction that these leave out. The error in a change was 1.2 eV, against 2.1 for predicting none. HSE06's thermodynamic levels in two silicate glasses failed against redox potentials in melts: under 80% of pairs were in order, and changes were worse than predicting none. A melt compensates each charge and these cells don't, and the errors follow the defect's charge, by about 1 eV for each unit.", "warnings": ["Some of these results are doubtful; see the notes after them."], "definitions": "A level is the Fermi level at which two relaxed charges are equal in energy, whatever barrier lies between them. A vertical level keeps the atoms of its first charge, and has no attraction between electron and hole. Each method's edges are its own highest filled and lowest empty levels of the same cell with nothing added. They can be tail states, and they and the film's own traps can lie on the miscoordinated atoms that a fast quench leaves. U is the level at which a charge gains an electron less that at which it loses one. It is given only at sites where every carrier is on or beside the defect, and the spin on the V changes in both steps with no bond between anions made or broken, so its mean needn't be the difference of the mean levels. A carrier counts as spread if under about half of it lies in a sphere of 15 atoms' volume. So small a cell can't hold a shallow, hydrogen-like state. A state with no unpaired electron is spin-restricted. Each method has its own state of each charge, which is the lowest that it found, except that one with a spread carrier has to be 0.7 eV lower to count, and one with a carrier trapped elsewhere 0.5 eV. Charges that weren't tried can be lower, as the film itself can trap further carriers. A bond is any contact within 0.45 Å of the covalent radii's sum that no third atom bridges at over 80°. Formation energies have the Fermi level at the method's own valence edge, and exchange atoms with bcc V and Si. They leave out what the glass itself gained, where undoing the defect shows a gain. If the V held all the change, its formal valence would be the charge plus 4.", "charges_tried": ["+1", "0", "−1", "−2"], "sites": 6, "levels": [{"charges": "+1/0", "above_valence_edge_in_hse06_ev": {"mean": 2.54, "standard_deviation": 0.08, "sites": 6}, "below_conduction_edge_in_hse06_ev": {"mean": 4.95, "standard_deviation": 0.08, "sites": 6}, "above_valence_edge_by_site_in_hse06_ev": [2.63, 2.52, 2.59, 2.5, 2.58, 2.41], "above_valence_edge_in_r2scan_ev": {"mean": 2.15, "standard_deviation": 0.08, "sites": 6}}, {"charges": "0/−1", "above_valence_edge_in_hse06_ev": {"mean": 4.8, "standard_deviation": 0.14, "sites": 6}, "below_conduction_edge_in_hse06_ev": {"mean": 2.69, "standard_deviation": 0.15, "sites": 6}, "above_valence_edge_by_site_in_hse06_ev": [4.71, 4.7, 5.03, 4.9, 4.71, 4.75], "above_valence_edge_in_r2scan_ev": {"mean": 4.25, "standard_deviation": 0.13, "sites": 6}}, {"charges": "−1/−2", "above_valence_edge_in_hse06_ev": {"mean": 7.94, "standard_deviation": 0.36, "sites": 6}, "below_conduction_edge_in_hse06_ev": {"mean": -0.45, "standard_deviation": 0.34, "sites": 6}, "above_valence_edge_by_site_in_hse06_ev": [8.43, 7.49, 8.14, 8.12, 7.63, 7.83], "above_valence_edge_in_r2scan_ev": {"mean": 7.08, "standard_deviation": 0.32, "sites": 6}, "notes_on_hse06": ["At 5 of the 6 sites it lies above the conduction edge, so charge −2 is at best metastable."]}], "vertical_levels": [{"from_charge": "+1", "to_charge": "0", "above_valence_edge_in_hse06_ev": {"mean": 3.83, "standard_deviation": 0.1, "sites": 6}, "below_conduction_edge_in_hse06_ev": {"mean": 3.66, "standard_deviation": 0.1, "sites": 6}, "above_valence_edge_by_site_in_hse06_ev": [3.95, 3.8, 3.91, 3.82, 3.87, 3.66]}, {"from_charge": "0", "to_charge": "+1", "above_valence_edge_in_hse06_ev": {"mean": 1.28, "standard_deviation": 0.06, "sites": 6}, "below_conduction_edge_in_hse06_ev": {"mean": 6.21, "standard_deviation": 0.06, "sites": 6}, "above_valence_edge_by_site_in_hse06_ev": [1.35, 1.28, 1.32, 1.21, 1.32, 1.2]}, {"from_charge": "0", "to_charge": "−1", "above_valence_edge_in_hse06_ev": {"mean": 6.12, "standard_deviation": 0.15, "sites": 6}, "below_conduction_edge_in_hse06_ev": {"mean": 1.37, "standard_deviation": 0.17, "sites": 6}, "above_valence_edge_by_site_in_hse06_ev": [6.02, 6.03, 6.39, 6.22, 6.01, 6.07]}, {"from_charge": "−1", "to_charge": "0", "above_valence_edge_in_hse06_ev": {"mean": 3.51, "standard_deviation": 0.12, "sites": 6}, "below_conduction_edge_in_hse06_ev": {"mean": 3.99, "standard_deviation": 0.14, "sites": 6}, "above_valence_edge_by_site_in_hse06_ev": [3.41, 3.42, 3.69, 3.62, 3.43, 3.47]}, {"from_charge": "−2", "to_charge": "−1", "above_valence_edge_in_hse06_ev": {"mean": 6.24, "standard_deviation": 0.51, "sites": 6}, "below_conduction_edge_in_hse06_ev": {"mean": 1.25, "standard_deviation": 0.5, "sites": 6}, "above_valence_edge_by_site_in_hse06_ev": [6.85, 5.47, 6.47, 6.56, 5.83, 6.29]}], "u_by_charge_in_hse06_ev": {"0": {"mean": 2.26, "standard_deviation": 0.15, "sites": 6}, "−1": {"mean": 3.14, "standard_deviation": 0.32, "sites": 6}}, "states_in_hse06": [{"charge": "+1", "sites_where_it_is_the_lowest_of_the_charges_tried_somewhere_in_the_gap": 6, "sites_by_unpaired_electrons": {"0": 6}, "bonds_of_the_added_V": {"O": {"mean_number": 4.2, "mean_length_angstrom": 1.72}}, "formation_energy_in_r2scan_ev": {"mean": -0.33, "standard_deviation": 0.12, "sites": 6}}, {"charge": "0", "sites_by_where_its_carriers_lie": {"on or beside the defect": 6}, "sites_where_it_is_the_lowest_of_the_charges_tried_somewhere_in_the_gap": 6, "sites_by_unpaired_electrons": {"1": 6}, "sites_by_element_with_most_spin": {"V": 6}, "spin_on_the_added_V_where_the_state_has_unpaired_electrons": {"mean": 0.92, "standard_deviation": 0.01, "sites": 6}, "bonds_of_the_added_V": {"O": {"mean_number": 4.2, "mean_length_angstrom": 1.8}}, "formation_energy_in_r2scan_ev": {"mean": 1.82, "standard_deviation": 0.17, "sites": 6}}, {"charge": "−1", "sites_by_where_its_carriers_lie": {"on or beside the defect": 6}, "sites_where_it_is_the_lowest_of_the_charges_tried_somewhere_in_the_gap": 6, "sites_by_unpaired_electrons": {"2": 6}, "sites_by_element_with_most_spin": {"V": 6}, "spin_on_the_added_V_where_the_state_has_unpaired_electrons": {"mean": 1.81, "standard_deviation": 0.01, "sites": 6}, "bonds_of_the_added_V": {"O": {"mean_number": 4.2, "mean_length_angstrom": 1.89}}, "formation_energy_in_r2scan_ev": {"mean": 6.08, "standard_deviation": 0.26, "sites": 6}}, {"charge": "−2", "sites_by_where_its_carriers_lie": {"on or beside the defect": 6}, "sites_where_it_is_the_lowest_of_the_charges_tried_somewhere_in_the_gap": 1, "sites_by_unpaired_electrons": {"3": 6}, "sites_by_element_with_most_spin": {"V": 6}, "spin_on_the_added_V_where_the_state_has_unpaired_electrons": {"mean": 2.7, "standard_deviation": 0.02, "sites": 6}, "bonds_of_the_added_V": {"O": {"mean_number": 4.3, "mean_length_angstrom": 2.07}}, "formation_energy_in_r2scan_ev": {"mean": 13.16, "standard_deviation": 0.5, "sites": 6}}], "film": {"cells": 6, "atoms_in_a_cell": {"O": 72, "Si": 36}, "atoms_of_all_its_cells_by_number_of_bonds_in_r2scan": {"O": {"2": 432}, "Si": {"4": 216}}, "density_in_r2scan_rvv10_g_per_cm3": 2.26, "static_dielectric_constant_in_r2scan": 3.8, "electronic_dielectric_constant_in_r2scan": 2.14, "gap_in_hse06_ev": 7.49, "gap_in_r2scan_ev": 6.37, "cells_found_to_trap_one_hole_stably_with_nothing_added_in_hse06": "2 of 6", "cells_found_to_trap_one_electron_stably_with_nothing_added_in_hse06": "1 of 6"}, "notes_on_the_results": {"warnings": ["HSE06 often shares a hole between two O in silica, as at five of our six sites of Al there, where spin resonance finds it on one."]}, "run_times": ["a batch of r²SCAN relaxations in our DFT code, 87 runs (108 atoms): 15 to 1,164 s each on 16 vCPUs (AMD EPYC, Intel Xeon).", "a batch of r²SCAN single points in our DFT code, 6 runs (108 atoms): 9 to 12 s each on 16 vCPUs (AMD EPYC).", "a batch of HSE06 relaxations in our DFT code, 36 runs (108 atoms): 54 to 618 s each on 16 vCPUs (AMD EPYC).", "a batch of HSE06 single points in our DFT code, 12 runs (108 atoms): 28 to 1,364 s each on 16 vCPUs (AMD EPYC)."]}